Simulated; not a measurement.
{"formula": "DyMgPd", "space_group": "P-62m", "property": "optical response and colour of a metal", "method": {"name": "r²SCAN", "program": "our DFT code", "known_error": "In our tests on 21 metals, its reflectance near 633 nm missed the measured one by 4 percentage points in the median, but by 19 to 28 in copper, TiN and AuAl₂, and in an earlier test by 38 in VN."}, "notes": ["The spectrum is that of independent particles, without local fields or spin–orbit coupling. The free electrons' damping isn't calculated, but taken as 0.1 eV. The transitions between bands are smeared by 0.1 eV, and their lifetimes, which would smooth peaks and dips, are left out.", "A reflectance is a flat surface's at normal incidence, and the colour is that of its mirror reflection in daylight. They and ε are means over polarisations. The film is free-standing and has that mean ε, and the sunlight is AM1.5G. The sphere is far smaller than the wavelength, and a value for a range is a mean over photon energy. The dip is the lowest clear local minimum from 390 to 750 nm, and its place is only rough.", "The 4f electrons of Dy are held in the core, so every transition from or to them is missing.", "The lowest plasmon is taken as the first energy at which ε₁ rises through zero with an ε₂ under 2, or under 5 if that zero is sharp. The strongest peak of energy loss can lie far higher. Over 8 eV ε₁ often grazes zero, so the plasmon can be many eV wide, and another zero could have counted. Its energy hasn't been tested against measurement.", "The remaining notes are on the crystal's structure and ground state.", "Dy is calculated as trivalent, with its 4f electrons held in the core, so their moment and levels are left out. Its PAW file is pslibrary's, regenerated with an added f projector that was set by agreement with VASP."], "structure": {"cell": {"a": 7.433, "c": 4.024}, "sites": [["Dy", "3f", 0.413, 0, 0], ["Mg", "3g", 0.7565, 0, 0.5], ["Pd", "1a", 0, 0, 0], ["Pd", "2d", "1/3", "2/3", 0.5]], "relaxed_in": "r²SCAN", "starting_structure": "a calculated one from the Materials Project"}, "values": {"unscreened_plasma_energy_of_free_electrons_eV": 3.48, "least_unscreened_plasma_energy_over_polarisations_eV": 2.93, "polarisation_of_plasmon_and_onset": "along c", "lowest_plasmon_eV": 11.83, "interband_onset_eV": null, "reflectance_percent": {"450 nm": 47, "550 nm": 62, "633 nm": 63, "650 nm": 63}, "permittivity_at_633_nm": {"ε1": -8.3, "ε2": 15}, "dip_in_reflectance": {"wavelength_nm": 400, "reflectance_percent": 39}, "interband_ε2": {"0.5 eV": 95, "0.75 eV": 68, "1 eV": 39, "1.25 eV": 21, "1.5 eV": 18, "2 eV": 14, "3 eV": 7.9, "5 eV": 5.0}, "plasmonic_quality_−ε1/ε2_at_633_nm": 0.55, "colour_CIELAB": {"L*": 82, "a*": -4, "b*": 12, "C*": 13}, "sunlight_absorbed_by_an_opaque_piece_percent": 35, "daylight_through_a_10_nm_film_percent": 33, "width_of_hyperbolic_range_eV": 0.0, "absorption_of_a_small_sphere_in_water_um2_per_um3": {"400 to 700 nm": 26, "700 to 1350 nm": 5.5}, "mean_interband_ε2_from_800_to_2500_nm": 43}, "ground_state": {"method": "r²SCAN", "program": "our DFT code", "energy_above_hull_meV_per_atom": 0, "magnetic_order_without_4f_moments": "none"}, "notes_on_the_results": {"notes": ["The free electrons' plasma energy is 3.48 eV (2.9 across c and 4.4 along c). The plasmon is given for light polarised along c, where the crystal conducts best. That polarisation's ε₁ first rises through zero at 3.20 eV, but with an ε₂ of 9.5 that is too damped to count as a plasmon. The lowest zero that is sharp, or has little loss, is the plasmon at 11.83 eV.", "Up to 8 eV, the mean ε₂ of the transitions between bands has a local peak of 11 at 3.4 eV. For light polarised along c, the ε₂ of the transitions between bands is already over 1 at 0.3 eV, the lowest energy that is looked at, so no onset is given. A clear window, in which it stays under 1 just above the plasmon, is looked for only where the plasmon lies under 5 eV.", "At 633 nm, depending on the polarisation, it reflects 62% across c and 64% along c, a contrast of 2 points.", "Between 0.5 and 5 eV, a small sphere of it in water absorbs with its most prominent peak at 2.85 eV, where its cross-section for each volume is 40 μm² per μm³ and ε is −2.5 + 6.5i for the polarisation that absorbs most. By 5 eV that cross-section has risen further, to 94. The sphere's plasmon needs ε₁ near −3.5 and a small ε₂.", "From 3.09 eV to 3.19 eV, ε₁ is negative for one polarisation and positive for another. But to count as hyperbolic it has to be larger in size than ε₂ in both, and no such range is 0.05 eV wide. Within that stretch it comes nearest at 3.15 eV, where ε is 0.59 + 8.1i across c and −0.59 + 9.2i along c."]}, "run_times": {"this_property": ["Our DFT code, r²SCAN single point with independent-particle optics (9 atoms, 396 k-points, 85 empty bands): 18 min on 4 vCPUs (AMD EPYC)."]}}